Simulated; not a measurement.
{"property": "hyperfine couplings of a paramagnetic defect, as ESR and ENDOR would see them", "host": "wurtzite GaN", "formula": "GaN", "defect": "In on a site of Ga next to Zn on a site of Ga", "symbol": "In_Ga–Zn_Ga", "charge": 0, "spin_S": "1/2", "method": "Every coupling is calculated by DFT, and not measured, in the plane-wave PAW program VASP 6.6.1 (a patched build), with the tensors as in Szász, Hornos, Marsman and Gali (Phys. Rev. B 88, 075202). Each is under its method's name: the screened hybrid HSE06; DD-PBE0, an unscreened hybrid with a share of 1/ε∞ = 0.184 of exact exchange (with ε∞ from r²SCAN in our DFT code); the meta-GGA r²SCAN; or the GGA PBEsol. With less exact exchange a trapped carrier tends to spread further. The cell has 156 sites, on r²SCAN's lattice from our DFT code, with the Γ point alone, a cutoff of 405 eV and the PAW files Ga_d_GW, In_d, N and Zn_GW. The starting structure and the spin came from an earlier search over sites, shapes and spins, in r²SCAN and HSE06 in our DFT code. HSE06 relaxed it at that spin, aiming at forces under 0.05 eV/Å. Each method was then made self-consistent at that one structure and spin, from HSE06's orbitals. To show the one k-point's error, which is probably smaller in the hybrids, PBEsol was also run on a 2×2×2 Monkhorst–Pack mesh. The contact term includes VASP's perturbative term for the core's polarisation at N, which VASP finds with a GGA's potential in every method. It leaves out the frozen core's polarisation at Ga, In and Zn. The calculation is scalar-relativistic, with no spin–orbit coupling, and so has no g shift and no orbital term. It has no vibrations either. Nuclear spins, moments and abundances are from EasySpin's table, after Stone (IAEA INDC(NDS)-0658 and 0650). For Zn the quadrupole moment is from Stone's later table (INDC(NDS)-0833).", "lab_check": "For nuclei other than transition-metal guests' own, the method passed its check against 73 measured couplings of 45 centres: HSE06's median error in a coupling's size was 7%, with 65 within 30%. DD-PBE0's was 7%, r²SCAN's 10% and PBEsol's 19%. HSE06's median error in 16 measured quadrupole couplings' sizes was 8%, and 58 of 71 centres had the point group of their source's model. Signs weren't checked, and many of the measured values were read from abstracts or from others' tables. Another 8 measured centres have no finished calculation.", "known_error": "In tests in HSE06 on a few centres, the largest coupling of the atom with the most spin changed by up to 7% in a cell twice as large (5 centres, in SiC, AlN, Si₃N₄ and HfO₂), by up to 3% with a higher cutoff and finer grids (9 centres), and by under 1% when relaxed further (10). In the first two of those tests, weaker couplings changed by up to 11% and 6%. All of those were at the Γ point. For five more centres in smaller cells of InGaZnO₄, In₂O₃ and ZnO, three of them at a mean-value point, the higher cutoff and finer grids changed none by over 4%. In narrower gaps the spin reaches further, and the errors are larger: for Se⁺ in Si, in PBEsol, 512 sites on a mesh changed the nearest Si's coupling by about 20%, and a weaker one by over a factor of two. Each PAW file was tested on a few small radicals or free ions, against all-electron X2C in PySCF in the same functional, with the coupling's operator by our own code. Each isotope below has VASP's error in a for the worst test with s-like spin, and for the worst with pure p or d spin, whose a comes from polarisation alone, where there was such a test. Those errors are percentages of the all-electron HSE06 value, and a positive one lies on the side away from zero. With p or d spin, much of r²SCAN's and PBEsol's difference from HSE06 in a is this error in the core's treatment, so b and the atoms' spins compare the functionals more fairly. The field gradients weren't tested in that way. Quadrupole couplings of B, Zn, Ga, Ge and In may be somewhat off. Searching 61 defects again, with three times the random moves, found a lower state at 7 of their 183 stable charges (4%).", "definitions": "Couplings are for H = S·A·I, with the state's whole spin S, and include the sign of the isotope's magnetic moment. The isotropic part a is the contact term. The axial part b is half of the dipolar principal value of largest size, so an axial tensor has a + 2b along its axis and a − b across it. At g = 2, 28.0 MHz splits a line by 1 mT. Vzz is the electric field gradient's principal value of largest size, and η is |Vxx − Vyy|/|Vzz|. In the methods other than HSE06, b and Vzz are from the principal values whose axes lie nearest to HSE06's. An atom's spin is the net spin, in electrons, of all the space that is nearer to it than to any other atom, so a vacancy's is shared among its neighbours. The parts by angular momentum are those within its PAW sphere, which misses much of a diffuse orbital and can take in some of a neighbour's. Places are in Å from the defect's middle. They and the axes are in the Cartesian frame of the primitive cell below. A small v is a vacancy.", "notes": ["In PBEsol on the mesh a level is partly filled, or a filled one lies above an empty one, so there the state isn't a gapped ground state at this spin.", "The a of Zn is rough here, as it leaves out the core's polarisation. VASP's term for that is 14% of it in PBEsol."], "structure_in_HSE06": {"in_words": "One In lies on a 4-fold site of Ga, with 4 N at 2.10 to 2.12 Å. One Zn lies on a 4-fold site of Ga, with 4 N at 1.98 to 2.13 Å. Those two atoms are 3.14 Å apart.", "atoms_as_element_x_y_z_spin": ["In 0.81 -0.47 -1.26 0.00", "Zn -0.81 0.47 1.26 0.04", "N 0.87 -0.50 0.86 0.15", "N -0.77 2.36 0.66 0.03", "N -2.43 -0.51 0.66 0.03", "N -0.91 0.52 -1.96 0.00", "N 2.54 0.51 -1.96 0.01", "N 0.82 -2.45 -1.96 0.01", "N -0.76 0.44 3.39 0.46"]}, "spin_on_all_atoms_by_element": {"HSE06": {"Ga": -0.04, "In": 0.0, "N": 0.99, "Zn": 0.04}, "DD-PBE0": {"Ga": -0.03, "In": 0.0, "N": 0.99, "Zn": 0.04}, "r²SCAN": {"Ga": -0.03, "In": 0.0, "N": 0.99, "Zn": 0.04}, "PBEsol": {"Ga": 0.0, "In": 0.0, "N": 0.95, "Zn": 0.04}, "PBEsol on the mesh": {"Ga": 0.01, "In": 0.01, "N": 0.94, "Zn": 0.04}}, "isotopes": {"¹¹⁵In": {"I": "9/2", "γ/2π_MHz/T": 9.386, "Q_barn": 0.77, "natural_abundance_percent": 95.71, "tests_on_radicals": {"with s-like spin": {"all_electron_a_in_HSE06_MHz": 3007, "VASP's_error_percent": {"HSE06": -3, "r²SCAN": 0, "PBEsol": 1}}, "with pure p spin": {"all_electron_a_in_HSE06_MHz": -489, "VASP's_error_percent": {"HSE06": -3, "r²SCAN": 2, "PBEsol": -2}}, "VASP's_error_in_b_in_HSE06_percent": 0}}, "⁶⁷Zn": {"I": "5/2", "γ/2π_MHz/T": 2.669, "Q_barn": 0.122, "natural_abundance_percent": 4.1, "tests_on_radicals": {"with s-like spin": {"all_electron_a_in_HSE06_MHz": 577, "VASP's_error_percent": {"HSE06": -2, "r²SCAN": -1, "PBEsol": 0}}, "VASP's_error_in_b_in_HSE06_percent": 3}}, "⁶⁹Ga": {"I": "3/2", "γ/2π_MHz/T": 10.248, "Q_barn": 0.171, "natural_abundance_percent": 60.108, "tests_on_radicals": {"with s-like spin": {"all_electron_a_in_HSE06_MHz": 1783, "VASP's_error_percent": {"HSE06": -1, "r²SCAN": -3, "PBEsol": 0}}, "with pure p spin": {"all_electron_a_in_HSE06_MHz": -310, "VASP's_error_percent": {"HSE06": 22, "r²SCAN": 31, "PBEsol": 5}}, "VASP's_error_in_b_in_HSE06_percent": -2}}, "¹⁴N": {"I": "1", "γ/2π_MHz/T": 3.078, "Q_barn": 0.02044, "natural_abundance_percent": 99.632, "tests_on_radicals": {"with s-like spin": {"all_electron_a_in_HSE06_MHz": 127, "VASP's_error_percent": {"HSE06": 2, "r²SCAN": 13, "PBEsol": 5}}, "with pure p spin": {"all_electron_a_in_HSE06_MHz": 26.2, "VASP's_error_percent": {"HSE06": 6, "r²SCAN": 67, "PBEsol": 22}}, "VASP's_error_in_b_in_HSE06_percent": 3}}}, "about_the_shells": "No symmetry was imposed on the runs. The approximate point group has those of the crystal's operations that keep the nearby atoms within 0.07 Å (0.2 Å in a flexible network, if its bonds match), and the main spins and their couplings within 15%, in HSE06 or on a mesh if one was run. Spins and tensors are averaged over it, since the supercell and its k-point often have less symmetry than the defect. Where they split like nuclei by more than that, the group found is too low. A shell is the nuclei of one element that lie about as far from the defect's middle and whose principal values match within about 5% of the largest, by symmetry or by chance. Its values are their mean, and its place, neighbours and axis are those of one of them. Only the defect's own atoms, those with the most spin and the most strongly coupled are given, and none that lies nearly as close to the defect's image in the next cell. The values are for one frozen structure, whose spin can be gathered on fewer atoms than ESR finds. A real centre that hops or tunnels between like distortions shows their average, and one on another of the host's sites may differ.", "approximate_point_group": "Cs", "shells": [{"nucleus": "¹¹⁵In", "count": 1, "role": "the defect's own", "place_Å": "0.81 -0.47 -1.26", "from_the_nearest_atom_with_the_most_spin_Å": 5.0, "neighbours": "4 N at 2.10 to 2.12 Å", "spin_on_each_atom": {"HSE06": 0.003, "DD-PBE0": 0.003, "r²SCAN": 0.003, "PBEsol": 0.004, "PBEsol on the mesh": 0.005}, "spin_in_its_sphere_in_HSE06": {"s": -0.003, "p": 0.005, "d": 0.005}, "isotropic_a_MHz": {"HSE06": -100, "DD-PBE0": -97.3, "r²SCAN": -87.9, "PBEsol": -49.6, "PBEsol on the mesh": -47.2}, "axial_b_MHz": {"HSE06": 9.04, "DD-PBE0": 9.14, "r²SCAN": 7.25, "PBEsol": 6.72, "PBEsol on the mesh": 6.45}, "principal_values_in_HSE06_MHz": [-110, -109, -82.3], "axis_of_b_in_HSE06": "0.06 -0.04 1.00", "quadrupole_coupling_eQVzz/h_MHz": {"HSE06": 51.7, "DD-PBE0": 50.2, "r²SCAN": 40.1, "PBEsol": 34.4, "PBEsol on the mesh": 37.2}, "η_in_HSE06": 0.77}, {"nucleus": "⁶⁷Zn", "count": 1, "role": "the defect's own", "place_Å": "-0.81 0.47 1.26", "from_the_nearest_atom_with_the_most_spin_Å": 2.13, "neighbours": "4 N at 1.98 to 2.13 Å", "spin_on_each_atom": {"HSE06": 0.04, "DD-PBE0": 0.04, "r²SCAN": 0.039, "PBEsol": 0.039, "PBEsol on the mesh": 0.045}, "spin_in_its_sphere_in_HSE06": {"s": -0.012, "p": 0.013, "d": 0.045}, "isotropic_a_MHz": {"HSE06": -54.6, "DD-PBE0": -44.6, "r²SCAN": -31.7, "PBEsol": -15.2, "PBEsol on the mesh": -17.1}, "axial_b_MHz": {"HSE06": 7.73, "DD-PBE0": 7.03, "r²SCAN": 5.7, "PBEsol": 4.7, "PBEsol on the mesh": 4.55}, "principal_values_in_HSE06_MHz": [-65.8, -58.8, -39.1], "axis_of_b_in_HSE06": "-0.15 0.09 0.99", "quadrupole_coupling_eQVzz/h_MHz": {"HSE06": 31.5, "DD-PBE0": 29.2, "r²SCAN": 25.1, "PBEsol": 22.1, "PBEsol on the mesh": 22.0}, "η_in_HSE06": 0.17}, {"nucleus": "⁶⁹Ga", "count": 2, "place_Å": "-0.77 2.32 3.89", "from_the_nearest_atom_with_the_most_spin_Å": 1.95, "neighbours": "4 N at 1.93 to 1.96 Å", "spin_on_each_atom": {"HSE06": -0.004, "DD-PBE0": -0.003, "r²SCAN": -0.003, "PBEsol": 0.001, "PBEsol on the mesh": 0.001}, "spin_in_its_sphere_in_HSE06": {"s": -0.004, "p": -0.005, "d": 0.007}, "isotropic_a_MHz": {"HSE06": -83.3, "DD-PBE0": -72.9, "r²SCAN": -63.4, "PBEsol": -37.5, "PBEsol on the mesh": -38.9}, "axial_b_MHz": {"HSE06": 2.23, "DD-PBE0": 2.12, "r²SCAN": 1.56, "PBEsol": 1.55, "PBEsol on the mesh": 1.58}, "principal_values_in_HSE06_MHz": [-86.0, -85.1, -78.9], "axis_of_b_in_HSE06": "0.05 0.82 0.57", "quadrupole_coupling_eQVzz/h_MHz": {"HSE06": 11.5, "DD-PBE0": 10.8, "r²SCAN": 9.75, "PBEsol": 9.14, "PBEsol on the mesh": 9.05}, "η_in_HSE06": 0.37}, {"nucleus": "⁶⁹Ga", "count": 1, "place_Å": "0.86 -0.50 3.90", "from_the_nearest_atom_with_the_most_spin_Å": 1.94, "neighbours": "4 N at 1.94 to 1.96 Å", "spin_on_each_atom": {"HSE06": -0.007, "DD-PBE0": -0.006, "r²SCAN": -0.005, "PBEsol": -0.002, "PBEsol on the mesh": -0.002}, "spin_in_its_sphere_in_HSE06": {"s": -0.004, "p": -0.008, "d": 0.005}, "isotropic_a_MHz": {"HSE06": -71.5, "DD-PBE0": -62.9, "r²SCAN": -55.3, "PBEsol": -35.8, "PBEsol on the mesh": -36.3}, "axial_b_MHz": {"HSE06": -0.85, "DD-PBE0": -0.89, "r²SCAN": -1.14, "PBEsol": -0.96, "PBEsol on the mesh": -0.68}, "principal_values_in_HSE06_MHz": [-73.3, -71.4, -70.0], "quadrupole_coupling_eQVzz/h_MHz": {"HSE06": 9.39, "DD-PBE0": 9.11, "r²SCAN": 8.98, "PBEsol": 8.6, "PBEsol on the mesh": 8.45}, "η_in_HSE06": 0.3}, {"nucleus": "¹⁴N", "count": 1, "role": "the one with the most spin in HSE06", "place_Å": "-0.76 0.44 3.39", "neighbours": "3 Ga at 1.94 to 1.95 Å and 1 Zn at 2.13 Å", "spin_on_each_atom": {"HSE06": 0.457, "DD-PBE0": 0.391, "r²SCAN": 0.286, "PBEsol": 0.216, "PBEsol on the mesh": 0.229}, "spin_in_its_sphere_in_HSE06": {"s": 0.013, "p": 0.314}, "isotropic_a_MHz": {"HSE06": 19.5, "DD-PBE0": 15.7, "r²SCAN": 20.5, "PBEsol": 8.08, "PBEsol on the mesh": 8.38}, "core's_part_of_a_in_HSE06_MHz": -23.0, "axial_b_MHz": {"HSE06": 22.4, "DD-PBE0": 19.3, "r²SCAN": 14.1, "PBEsol": 10.3, "PBEsol on the mesh": 10.6}, "principal_values_in_HSE06_MHz": [64.4, -2.93, -2.92], "axis_of_b_in_HSE06": "-0.11 0.06 0.99", "quadrupole_coupling_eQVzz/h_MHz": {"HSE06": 3.0, "DD-PBE0": 2.4, "r²SCAN": 1.37, "PBEsol": 0.81, "PBEsol on the mesh": 0.87}, "η_in_HSE06": 0.01}, {"nucleus": "⁶⁹Ga", "count": 2, "place_Å": "2.44 0.45 1.35", "from_the_nearest_atom_with_the_most_spin_Å": 3.8, "neighbours": "4 N at 1.91 to 1.95 Å", "spin_on_each_atom": {"HSE06": -0.002, "DD-PBE0": -0.002, "r²SCAN": -0.002, "PBEsol": 0.0, "PBEsol on the mesh": 0.0}, "spin_in_its_sphere_in_HSE06": {"s": -0.002, "p": -0.003, "d": 0.003}, "isotropic_a_MHz": {"HSE06": -29.4, "DD-PBE0": -29.6, "r²SCAN": -31.9, "PBEsol": -22.0, "PBEsol on the mesh": -22.8}, "axial_b_MHz": {"HSE06": -0.56, "DD-PBE0": -0.67, "r²SCAN": -0.87, "PBEsol": -0.99, "PBEsol on the mesh": -0.77}, "principal_values_in_HSE06_MHz": [-30.5, -29.1, -28.6], "axis_of_b_in_HSE06": "0.28 0.96 -0.06", "quadrupole_coupling_eQVzz/h_MHz": {"HSE06": -7.51, "DD-PBE0": -7.62, "r²SCAN": -8.05, "PBEsol": -8.26, "PBEsol on the mesh": -7.82}, "η_in_HSE06": 0.23}, {"nucleus": "¹⁴N", "count": 1, "place_Å": "0.87 -0.50 0.85", "from_the_nearest_atom_with_the_most_spin_Å": 3.16, "neighbours": "2 Ga at 1.91 Å, 1 Zn at 1.98 Å and 1 In at 2.12 Å", "spin_on_each_atom": {"HSE06": 0.151, "DD-PBE0": 0.147, "r²SCAN": 0.126, "PBEsol": 0.107, "PBEsol on the mesh": 0.118}, "spin_in_its_sphere_in_HSE06": {"s": 0.005, "p": 0.107}, "isotropic_a_MHz": {"HSE06": 8.28, "DD-PBE0": 7.23, "r²SCAN": 9.71, "PBEsol": 4.74, "PBEsol on the mesh": 5.21}, "core's_part_of_a_in_HSE06_MHz": -7.9, "axial_b_MHz": {"HSE06": 7.74, "DD-PBE0": 7.49, "r²SCAN": 6.39, "PBEsol": 5.22, "PBEsol on the mesh": 5.37}, "principal_values_in_HSE06_MHz": [23.8, 0.59, 0.48], "axis_of_b_in_HSE06": "-0.52 0.30 0.80", "quadrupole_coupling_eQVzz/h_MHz": {"HSE06": 1.15, "DD-PBE0": 1.1, "r²SCAN": 0.84, "PBEsol": 0.71, "PBEsol on the mesh": 0.62}, "η_in_HSE06": 0.39}, {"nucleus": "⁶⁹Ga", "count": 2, "place_Å": "-0.80 2.33 -1.28", "from_the_nearest_atom_with_the_most_spin_Å": 5.04, "neighbours": "4 N at 1.93 to 1.96 Å", "spin_on_each_atom": {"HSE06": 0.002, "DD-PBE0": 0.002, "r²SCAN": 0.001, "PBEsol": 0.002, "PBEsol on the mesh": 0.002}, "spin_in_its_sphere_in_HSE06": {"s": -0.001, "p": 0.002, "d": 0.002}, "isotropic_a_MHz": {"HSE06": -16.3, "DD-PBE0": -17.0, "r²SCAN": -17.6, "PBEsol": -10.5, "PBEsol on the mesh": -10.1}, "axial_b_MHz": {"HSE06": 2.3, "DD-PBE0": 2.41, "r²SCAN": 2.25, "PBEsol": 2.17, "PBEsol on the mesh": 1.85}, "principal_values_in_HSE06_MHz": [-18.7, -18.5, -11.7], "axis_of_b_in_HSE06": "0.00 0.12 0.99", "quadrupole_coupling_eQVzz/h_MHz": {"HSE06": -5.48, "DD-PBE0": -5.56, "r²SCAN": -5.79, "PBEsol": -6.07, "PBEsol on the mesh": -6.0}, "η_in_HSE06": 0.72}], "agreement_between_methods": {"about": "Each is against HSE06. The overlap is 1 − Σ|s − s′|/Σ(|s| + |s′|) over all atoms, and is 1 where their spins are the same. The counts and the mean are over the shells above that have a principal value of 5 MHz or more in HSE06, and the mean is of the changes' sizes, in the principal value whose axis lies nearest to that of HSE06's largest.", "DD-PBE0": {"overlap_of_the_atoms'_spins": 0.93, "shells_with_the_same_sign_of_a": "8 of 8", "same_strongest_shell": true, "mean_change_in_the_largest_principal_value_percent": 9}, "r²SCAN": {"overlap_of_the_atoms'_spins": 0.79, "shells_with_the_same_sign_of_a": "8 of 8", "same_strongest_shell": true, "mean_change_in_the_largest_principal_value_percent": 18}, "PBEsol": {"overlap_of_the_atoms'_spins": 0.69, "shells_with_the_same_sign_of_a": "8 of 8", "same_strongest_shell": true, "mean_change_in_the_largest_principal_value_percent": 45}}, "host_crystal": {"space_group": "P6_3mc", "primitive_cell_Å": ["3.1839 0.0000 0.0000", "-1.5920 2.7574 0.0000", "0.0000 0.0000 5.1846"], "supercell_matrix": [[3, -1, 1], [-2, -3, 2], [1, -2, -2]], "nearest_image_Å": 12.6}, "run_times": ["a rough start in PBEsol or PBEsol+U, an HSE06 relaxation, and the couplings in HSE06 and then in the three other methods, and in PBEsol on a mesh, in VASP (156 atoms): 13,766 s on 32 vCPUs (AMD EPYC)."]}